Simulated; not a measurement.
{"formula": "Ca3PdPt8", "space_group": "R-3m", "property": "plasma frequency and Fermi velocity", "method": {"name": "r²SCAN", "program": "The DFT code and BoltzTraP2 26.3.1", "known_error": "In our tests on 28 metals, its plasma frequencies missed the measured ones by 13% in the median and were mostly too high, most of all in the magnets Fe and FeSn, at 1.7 and 2.6 times the measured."}, "notes": ["BoltzTraP2 interpolated the bands from 663 irreducible k-points. The sums over the Fermi surface are at 300 K, without spin–orbit coupling. The plasma frequency is Drude's, unscreened. All electrons are taken to have one mean free path λ, which isn't calculated. Correlations that make electrons heavier are left out."], "caution": "The crystal's structure or ground state is in some doubt; see the notes after the results.", "values": {"plasma_frequency_eV": 3.5, "rms_fermi_velocity_1e5_m_per_s": 3.76, "resistivity_times_mean_free_path_1e-16_ohm_m2": 17.4, "lowest_plasma_frequency_eV": 2.35, "highest_plasma_frequency_eV": 3.96, "resistivity_times_mean_free_path_along_best_axis_1e-16_ohm_m2": 14.2, "resistivity_times_mean_free_path_along_worst_axis_1e-16_ohm_m2": 32.3}, "structure": {"cell": {"a": 5.377, "c": 26.392}, "sites": [["Ca", "3a", 0, 0, 0], ["Ca", "6c", 0, 0, 0.1404], ["Pd", "3b", 0, 0, 0.5], ["Pt", "6c", 0, 0, 0.3326], ["Pt", "18h", 0.1653, 0.8347, 0.2493]], "relaxed_in": "r²SCAN", "starting_structure": "a calculated one from the Open Quantum Materials Database"}, "ground_state": {"method": "r²SCAN", "program": "dft", "energy_above_hull_meV_per_atom": 38, "magnetic_order": "none"}, "notes_on_the_results": {"notes": ["The plasma frequency is 3.96 eV in the ab plane and 2.35 along c, with a root mean square of 3.50. On their own k-mesh, these sums have 0.61 states per eV and atom at the Fermi level.", "The resistivity times λ is 14.2 × 10⁻¹⁶ Ω m² in the ab plane and 32.3 along c, with a harmonic mean of 17.4.", "The remaining notes are on the crystal's structure and ground state.", "Another structure of this formula, one from Alexandria in space group R3m, lies 26 meV per atom below the crystal."]}, "run_times": {"this_property": ["r²SCAN single point with band energies (12 atoms, 242 k-points, bands at 48 k-points): 27 s on 4 vCPUs (Intel Xeon).", "r²SCAN single point with band energies, 6 runs (12 atoms, 242 k-points): from 12 s (bands at 98 k-points) to 2.5 min (bands at 663 k-points) on 16 vCPUs, summing to 5.1 min.", "BoltzTraP2, band interpolation and Boltzmann transport, 4 runs (12 atoms, 7 bands): from 3 s (48 irreducible k-points) to 5 s (663 irreducible k-points) on 4 vCPUs (AMD EPYC), summing to 15 s.", "Together these used 85 vCPU-minutes."]}}